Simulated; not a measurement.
{"fragment": "SiCl3F", "formula": "SiCl3F", "face": "CoSi(100)", "about": "Part of a network of reactions for the thermal atomic layer deposition of CoSi on itself. The slab was cut from the crystal at rev-vdW-DF2's lattice (a = 4.419 Å), and is 7.5 Å thick, with its lowest 50% of atoms held and Co and Si outermost. In rev-vdW-DF2 it had the lowest surface energy, by only 1 to 3%, of 29 endings of 6 low-index faces that aren't polar, each in its smallest cell, at chemical potentials midway between those of the film's equilibria with its two neighbouring solids. In rev-vdW-DF2's tests of this slab with Cl, CO and an adatom, a finer k-mesh than the energies' moved an energy of adsorption by up to 0.008 eV (0.5%), a wider cell (where the site was the same) by 0.005 eV (0.3%), and more held layers by 0.01 eV (0.7%), where the percentages are of those energies' mean size. The clean slab has no moment in rev-vdW-DF2, but r²SCAN+rVV10 has a magnetic state that is 20 meV an atom lower, which isn't used.", "method": "Plane-wave PAW DFT. rev-vdW-DF2 made the structures and vibrations, from starts that learned potentials proposed, and r²SCAN+rVV10, optB88-vdW and RPBE are single points on those structures. optB88-vdW is close kin to rev-vdW-DF2, so their agreement shows little, and RPBE has no dispersion, so it binds large fragments too weakly. A star marks what is adsorbed. Each fragment is alone in its cell on a clean face, where a film that grows is crowded and rough. Energies are electronic, with no zero-point energy unless they say so. The slab is Co48Si48, with its lowest 48 atoms held, in a cell of 1.17 nm² by 25 Å, with a dipole correction. Its k-mesh is 2×2 shifted for structures and 3×3 for energies, which are extrapolated from a Gaussian smearing of 0.2 eV. Each energy had a search for lower electronic states. rev-vdW-DF2's also tested for a magnet, and the other methods have spin only where it found one. Free molecules and solids were relaxed in rev-vdW-DF2 too, in cells and meshes of their own, and each method has one cutoff for them and the slab. Atoms count as bonded within 1.22 times the sum of their covalent radii plus 0.1 Å, and hollows of different stacking aren't told apart. Wavenumbers are with the slab held still, so by the reduced mass the stretch of a bond to one of its atoms is too low, by up to about half where that atom is much the lighter.", "search": "The learned potential PET-MAD relaxed 112 starts, which were made by bringing the free molecule down onto the face, so a form that lies behind a barrier isn't among them. It then tried 96 changes to the lowest. Another learned potential relaxed 144 more starts. DFT relaxed 5 of the proposed structures.", "known_errors": ["Against 9 binding energies of H, O and small molecules on Ru, Rh and Ir, derived from measurements, the mean absolute error was 0.33 eV (29% of the mean size) in rev-vdW-DF2, 0.49 (43%) in r²SCAN+rVV10, 0.33 (29%) in optB88-vdW and 0.29 (25%) in RPBE. In rev-vdW-DF2, all of them were too strong. RPBE's error is mostly that of NH₃ and two alkanes, which it binds too weakly or not at all. In rev-vdW-DF2, 7 differences between them of over 0.2 eV (0.61 on average) were 25% off, and 100% had the right sign. So rev-vdW-DF2 missed our pass mark (0.2 eV and 25%, with differences under 50% off and 85% right in sign). Trends between faces are barely tested. No measured case had a halogen, a precursor or a large ligand, or was on Mo or a compound.", "A random 75 early fragments were searched again, about three times as hard and from another seed. In rev-vdW-DF2 that found a state over 0.1 eV lower (3% of a mean formation energy) in 6 of them, by at most 0.8 eV. The larger ones among them had had about 50 to 65 starts on PET-MAD, where later ones have 112."], "adsorption_energy_eV": {"reaction": "SiCl3F(g) → SiCl3F*", "rev-vdW-DF2": -0.59, "r²SCAN+rVV10": -0.7, "optB88-vdW": -0.67, "RPBE": 0.27, "range": "0.97 eV, 174% of their mean size (0.11 eV without RPBE)", "signs": "differ, but only by RPBE's"}, "formation_energy_eV": {"reaction": "HF(g) + SiH4(g) + 3 HCl(g) → SiCl3F* + 4 H2(g)", "rev-vdW-DF2": -4.23, "r²SCAN+rVV10": -4.57, "optB88-vdW": -4.44, "RPBE": -2.95, "range": "1.62 eV, 40% of their mean size (0.34 eV without RPBE)", "signs": "agree"}, "desorption": {"about": "Whole, by detailed balance with an ideal gas, assuming that every collision sticks with no barrier, on 15 sites a nm². It may react sooner. The adsorbate's atoms vibrate harmonically on a rigid slab, with imaginary modes and those under 50 cm⁻¹ raised to that, which understates the entropy of what is loosely bound.", "°C": [200, 300, 400], "rev-vdW-DF2_zero_point_change_on_adsorbing_eV": 0.02, "free_energy_of_adsorption_at_10_Pa_eV": {"rev-vdW-DF2": [0.65, 0.89, 1.14], "r²SCAN+rVV10": [0.54, 0.79, 1.03], "optB88-vdW": [0.57, 0.82, 1.06]}, "log10_rate_constant_per_s": {"rev-vdW-DF2": [10.7, 11.6, 12.2], "r²SCAN+rVV10": [9.6, 10.7, 11.4], "optB88-vdW": [9.9, 10.9, 11.7], "range": [1.1, 0.9, 0.8]}, "unbound_at_this_structure_or_too_weakly_bound_for_a_rate_in": ["RPBE"]}, "in_rev-vdW-DF2": {"bonded": "Cl to 1 Co", "bonds_to_the_slab_Å": {"Cl5–Co(s)": [2.44]}, "own_bonds_Å": {"F1–Si2": 1.59, "Si2–Cl3": 2.02, "Si2–Cl4": 2.02, "Si2–Cl5": 2.07}, "bader_charge_e": -0.02, "bader_charges_e": {"F1": -0.83, "Si2": 2.98, "Cl3": -0.73, "Cl4": -0.72, "Cl5": -0.71}, "work_function_eV": {"clean": 4.79, "with_it": 4.55}, "d_band_centre_of_the_bonded_atoms_when_clean_eV": -1.05, "largest_move_of_a_slab_atom_Å": 0.1, "wavenumbers_cm-1": "11 26 34 53 60 98 154 161 219 255 258 419 564 610 899", "poses_and_their_eV_above_it_on_the_structures_mesh": [["Cl to 1 Co", 0.0], ["Cl to 1 Co", 0.05]], "structure_Å": "F1 0.00 0.00 5.07; Si2 -0.15 -0.48 3.56; Cl3 -2.11 -0.60 3.09; Cl4 0.78 -2.26 3.33; Cl5 0.77 0.97 2.42; Co(s) 0.46 0.62 0.03"}, "run_times": ["a search for a fragment's poses with the learned potential PET-MAD (101 atoms): 615 s on 16 vCPUs (AMD EPYC).", "relaxations with a learned potential, and not DFT (101 atoms): 20 s on one shared H100.", "rev-vdW-DF2 relaxation of a slab, 6 runs (96 to 101 atoms): 26 to 769 s each on 16 vCPUs (AMD EPYC, Intel Xeon).", "rev-vdW-DF2 single point on a slab, with a search for lower electronic states, 3 runs (96 to 101 atoms): 18 to 562 s each on 16 vCPUs (AMD EPYC, Intel Xeon).", "r²SCAN+rVV10 single point on a slab, with a search for lower electronic states, 2 runs (96 to 101 atoms): 173 to 301 s each on 16 vCPUs (AMD EPYC, Intel Xeon).", "optB88-vdW single point on a slab, with a search for lower electronic states, 2 runs (96 to 101 atoms): 42 to 114 s each on 16 vCPUs (AMD EPYC, Intel Xeon).", "RPBE single point on a slab, with a search for lower electronic states, 2 runs (96 to 101 atoms): 36 to 133 s each on 16 vCPUs (AMD EPYC, Intel Xeon).", "rev-vdW-DF2 force constants of an adsorbate by finite differences in the DFT code (101 atoms): 589 s on 16 vCPUs (AMD EPYC)."]}